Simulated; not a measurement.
{"formula": "Ba8IrPdPt2", "space_group": "Cmmm", "property": "electric field gradients and quadrupole couplings", "method": {"name": "r²SCAN", "program": "our DFT code", "known_error": "These runs use's own PAW data, which differ from the ground state's."}, "notes": ["The gradients are for atoms at rest. Vzz is the tensor's principal value of largest size. A coupling is the size of eQVzz/h, for the isotope's tabulated quadrupole moment Q (Stone, IAEA, INDC(NDS)-0833, 2021). A site's number counts its element's sites in the structure's order.", "Spin–orbit coupling is left out, which can move the gradients at and beside Ir and Pt. In our tests it moved some heavy elements' by next to nothing, and Bi's in Bi₂Se₃ by over half.", "At Ba1, Ba2, Ba3, Pd and Pt, a coarser mesh of k-points may change the gradient by up to a quarter, or by 0.04 × 10²¹ V/m² where it is small.", "We haven't compared a gradient at Pt with measurement, so the known error doesn't cover it."], "caution": "Some of these results are doubtful; see the notes after them.", "structure": {"cell": {"a": 10.567, "b": 10.579, "c": 9.262}, "sites": [["Ba", "4g", 0.2933, 0, 0], ["Ba", "4h", 0.3035, 0, 0.5], ["Ba", "8n", 0, 0.1984, 0.2407], ["Ir", "2a", 0, 0, 0], ["Pd", "2d", 0, 0, 0.5], ["Pt", "4l", 0, 0.5, 0.2486]], "relaxed_in": "r²SCAN", "starting_structure": "a calculated one from the Alexandria database"}, "values": {"sites": {"Ba1": {"Vzz_1e21_V_per_m2": 5.14, "asymmetry": 0.97, "isotope": "137Ba", "quadrupole_coupling_size_MHz": 29.3, "highest_NQR_line_MHz": 16.8}, "Ba2": {"Vzz_1e21_V_per_m2": 5.34, "asymmetry": 0.59, "isotope": "137Ba", "quadrupole_coupling_size_MHz": 30.5, "highest_NQR_line_MHz": 16.1}, "Ba3": {"Vzz_1e21_V_per_m2": 5.09, "asymmetry": 0.79, "isotope": "137Ba", "quadrupole_coupling_size_MHz": 29.0, "highest_NQR_line_MHz": 16.0}, "Ir": {"Vzz_1e21_V_per_m2": -4.18, "asymmetry": 0.74, "Vzz_axis": "along b", "isotope": "191Ir", "quadrupole_coupling_size_MHz": 82.4, "highest_NQR_line_MHz": 44.9}, "Pd": {"Vzz_1e21_V_per_m2": -3.58, "asymmetry": 0.41, "isotope": "105Pd", "quadrupole_coupling_size_MHz": 57.1, "highest_NQR_line_MHz": 16.6}, "Pt": {"Vzz_1e21_V_per_m2": 5.33, "asymmetry": 1.0}}}, "ground_state": {"method": "r²SCAN", "program": "our DFT code", "energy_above_hull_meV_per_atom": 18, "magnetic_order": "none"}, "notes_on_the_results": {"notes": ["By Löwdin's projections in our DFT code, Ir's d orbitals hold 8.36 electrons, and dxy + dx²−y² − (dxz + dyz)/2 − dz² is 0.00, with z along the axis of Vzz. These counts move charge from anions to cations, so they compare only between sites with like neighbours, and to about 0.03 electron. A positive imbalance makes Vzz more positive, but uneven p orbitals, which aren't counted, often outweigh it.", "The gradient at Pd and Pt is what is left of large parts that cancel. In our repeats of gradients over 0.3 × 10²¹ V/m² that passed our other checks, our DFT code's and VASP's sizes differed by over a quarter at 3 of 36 sites of Pd.", "The gradient at Ir is less sure than the known error says.", "Where the asymmetry is near 1, Vzz's sign and axis say little.", "The remaining notes are on the crystal's structure and ground state.", "The crystal's relaxation began in space group P2/m with 12 atoms in the primitive cell, and ended within 0.03 Å of the higher symmetry of space group Cmmm."]}, "run_times": {"this_property": ["Our DFT code, r²SCAN single point with electric field gradients (12 atoms, 360 k-points): 2.8 min on 4 vCPUs (Intel Xeon).", "Our DFT code, r²SCAN single point with electric field gradients on a coarser k-mesh as a check (12 atoms, 200 k-points): 1.9 min on 4 vCPUs (Intel Xeon).", "Our DFT code, r²SCAN single point (12 atoms, 200 k-points): 32 s on 16 vCPUs (AMD EPYC).", "Together these used 27 vCPU-minutes."]}}